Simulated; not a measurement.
{"property": "energy of a planar fault", "host": "Al", "host_structure": "fcc", "fault": "intrinsic stacking fault on (1 1 1)", "condition": "+2% of biaxial strain", "series": ["The intrinsic stacking fault on (1 1 1) in fcc Al, by biaxial strain"], "definition": "The energy is the excess over the perfect crystal, for each unit of the fault's area. The strain lies in the fault's plane, and the crystal is free along the normal.", "method": "r²SCAN, with plane waves and PAW, in a periodic cell of 11 atoms with no vacuum, and one fault in its 25 Å. The stacking defines the structure, so none was searched for. The atoms and the cell relaxed along the normal, keeping the threefold symmetry. The plane waves faded out smoothly about a cutoff of 300 eV, with Gaussian smearing of 0.2 eV, and energies are taken to zero width. It was relaxed on 21×21×3 k-points, and its energy is on 39×39×5. The DFT code's search for lower electronic states ran on each final structure, and included magnetic ones. PBEsol, RPBE and LDA repeated it as single points on r²SCAN's structures, at 300, 300 and 300 eV. The structures were scaled by 1.005 for PBEsol, 1.018 for RPBE and 0.997 for LDA, which brings the pure host to that functional's own volume. There is no spin–orbit coupling, and no vibration or temperature. Neighbours are listed out to 3.45 Å, or to 1.22 times the nearest one's distance if that is more.", "known_errors": "Against measured intrinsic faults in eight fcc metals, three of them from compilations, the median error was 7% (11 mJ/m²) in r²SCAN, 9% in PBEsol and 21% in RPBE. Other stackings weren't checked, nor any hcp metal but Co. Cells half as long again moved 14 faults' energies by 1.2 mJ/m² (0.5%) on average, and at most by 9 (2.5%). A metal's expansion is an estimate, corrected by the finer mesh's stress and a guessed stiffness, and can differ by 0.05 Å from its relaxed structure's. The effect of strain or of carriers hasn't been checked against measurements.", "fault_energy_mJ_per_m2": {"r2SCAN": 161, "PBEsol": 130, "RPBE": 122, "LDA": 136}, "agreement": "The methods agree on the sign. They span 39, or 28% of their mean size.", "at_the_fault_r2SCAN": {"energy_for_each_cell_of_the_plane_meV": 72.2, "area_of_that_cell_ang2": 7.19, "on_the_coarser_mesh_mJ_per_m2": 161, "expansion_along_the_normal_ang": 0.05, "layers_by_cubic_or_hexagonal_stacking": "ccccchhcccc", "nearest_inequivalent_atoms": [{"element": "Al", "height_ang": -3.43, "stacking": "cubic", "neighbours_ang": "3 Al at 2.809, 3 Al at 2.821, 6 Al at 2.881", "bader_charge_e": 0.04}, {"element": "Al", "height_ang": -1.15, "stacking": "hexagonal", "neighbours_ang": "3 Al at 2.821, 3 Al at 2.834, 6 Al at 2.881", "bader_charge_e": -0.02}]}, "perfect_crystal_r2SCAN": {"space_group": "Fm-3m (225)", "unstrained_cell_to_which_the_indices_refer": {"a_ang": 3.995, "b_ang": 3.995, "c_ang": 3.995, "alpha": 90.0, "beta": 90.0, "gamma": 90.0}, "bulk_modulus_at_fixed_shape_and_sites_GPa": 92, "stress_xx_yy_zz_GPa_tension_positive": [2.8, 2.8, 0.0], "atoms": [{"element": "Al", "neighbours_ang": "6 Al at 2.814, 6 Al at 2.881", "bader_charge_e": 0.0}]}, "structure_r2SCAN": {"space_group": "P-3m1 (164)", "cell_ang": [[2.881, 0.0, 0.0], [1.441, 2.495, 0.0], [0.0, 0.0, 25.006]], "atoms_ang": ["Al 0.000 0.000 -0.018", "Al 2.881 1.664 2.254", "Al 1.441 0.832 4.525", "Al 0.000 0.000 6.795", "Al 2.881 1.664 9.059", "Al 1.441 0.832 11.338", "Al 2.881 1.664 13.632", "Al 1.441 0.832 15.911", "Al 0.000 0.000 18.175", "Al 2.881 1.664 20.445", "Al 1.441 0.832 22.716"]}, "run_times": ["r²SCAN relaxation of the perfect crystal, in the DFT code (1 atoms): 9 s on 8 vCPUs (AMD EPYC).", "r²SCAN relaxation of a fault, with single points of it and of the perfect crystal, in the DFT code (11 atoms): 49 s on 16 vCPUs (AMD EPYC).", "PBEsol search for the perfect crystal's volume, in the DFT code (1 atoms): 4 s on 8 vCPUs (AMD EPYC).", "PBEsol single points on r²SCAN's structures, in the DFT code (11 atoms): 24 s on 16 vCPUs (AMD EPYC).", "RPBE search for the perfect crystal's volume, in the DFT code (1 atoms): 5 s on 8 vCPUs (AMD EPYC).", "RPBE single points on r²SCAN's structures, in the DFT code (11 atoms): 25 s on 16 vCPUs (AMD EPYC).", "LDA search for the perfect crystal's volume, in the DFT code (1 atoms): 4 s on 8 vCPUs (AMD EPYC).", "LDA single points on r²SCAN's structures, in the DFT code (11 atoms): 25 s on 16 vCPUs (AMD EPYC)."]}